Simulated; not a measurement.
{"formula": "ScPd4Cu", "space_group": "Cmmm", "property": "Bader charges", "method": {"name": "r²SCAN, with Bader's analysis of the density", "program": "our DFT code", "known_error": "In our tests on over 100 crystals, our DFT code's and VASP's mean charges of an element differed by 0.01 e in the median, and by about 0.3 e at most, in perchlorates, where our DFT code's match a calculation with all the electrons."}, "notes": ["A Bader charge is not an oxidation state: in a salt it's usually smaller, and in an alloy it also counts how the atoms share the space.", "Our own script averages the atoms' charges, and gives any maximum of the density on a bond between two like atoms of a non-metal or metalloid to those atoms.", "Electrons between the atoms, as in an electride, count as an atom's unless the density has a maximum there."], "values": {"mean_charges_e": {"Sc": 1.64, "Pd": -0.4, "Cu": -0.03}, "mean_basin_volumes_Å3": {"Sc": 9.5, "Pd": 16.9, "Cu": 12.6}}, "structure": {"cell": {"a": 4.018, "b": 11.186, "c": 3.995}, "sites": [["Sc", "2a", 0, 0, 0], ["Pd", "4i", 0, 0.3406, 0], ["Pd", "4j", 0, 0.1622, 0.5], ["Cu", "2c", 0.5, 0, 0.5]], "relaxed_in": "r²SCAN", "starting_structure": "a calculated one from the Alexandria database"}, "ground_state": {"method": "r²SCAN", "program": "our DFT code", "energy_above_hull_meV_per_atom": 59, "magnetic_order": "none"}, "run_times": {"this_property": ["Our DFT code, r²SCAN single point with Bader charges (6 atoms, 972 k-points): 24 s on 4 vCPUs (AMD EPYC)."]}}